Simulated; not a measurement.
{"formula": "Ra2LuTaO6", "space_group": "Fm-3m", "property": "refractive index and optical absorption", "method": {"name": "r²SCAN by independent particles, moved to HSE06's gap, without excitons, local fields, phonons or spin–orbit coupling", "program": "dft", "known_error": "In our tests on 54 crystals with direct gaps over 1.2 eV, it missed the refractive index measured below the gap by 3% on average, while Abbe numbers were about a quarter too high, and absorption near the edge was often only half the measured."}, "notes": ["r²SCAN puts lutetium's filled 4f level too high, so it may form the valence top here or mix into it, where a real crystal's doesn't.", "The onsets share the error of HSE06's gap. In our tests on 35 oxides of early transition metals to which it gave over 4 eV, HSE06's gap was always wider than the measured one, mostly an edge of absorption, by 1.0 eV on average.", "Coordinates of k are in the reciprocal axes of the conventional cell.", "The remaining notes are on the crystal's structure and ground state.", "Nearly all the compounds of Ra from which the hull is built are copies of like elements' compounds, so a missing competing phase is likelier than usual.", "In a wide-gap oxide of Ti, V, Nb, Ta, Mo or W, the gap in r²SCAN is typically 0 to 15% below the measured edge of absorption, by our tests.", "With spin–orbit coupling a gap in r²SCAN is usually too narrow, so it needn't be nearer the real one than the gap without."], "caution": "Some of these results are doubtful; see the notes after them.", "values": {"refractive_index_at_long_wavelengths": 2.04, "electronic_permittivity": 4.17, "refractive_index_at_589_nm": 2.08, "abbe_number": 39, "onset_of_direct_absorption_at_1_per_μm_eV": 5.12, "onset_above_band_gap_eV": 0.0, "onset_of_direct_absorption_at_10_per_μm_eV": 5.37, "direct_absorption_at_589_nm_per_μm": 0, "efficiency_of_an_ideal_solar_cell_0.5_μm_thick_by_direct_absorption_percent": 0.0}, "structure": {"cell": {"a": 8.469}, "sites": [["Ra", "8c", 0.25, 0.25, 0.25], ["Lu", "4a", 0, 0, 0], ["Ta", "4b", 0.5, 0.5, 0.5], ["O", "24e", 0.263, 0, 0]], "relaxed_in": "r²SCAN", "starting_structure": "a guess, made by putting other elements into another crystal's structure, with its cell estimated from like compounds, by learned potentials and a fit to DFT's volumes"}, "ground_state": {"method": "r²SCAN", "program": "dft", "energy_above_hull_meV_per_atom": 0, "magnetic_order": "none"}, "notes_on_the_results": {"notes": ["Every transition is moved up by 1.08 eV, which makes the least direct gap 5.12 eV, as in HSE06. That is also its band gap.", "The transition across r²SCAN's least direct gap, at a point near k = (0.1, 0, 0), is weak: its Kane energy 2|p|²/m is 0.79 eV, as a mean over polarisations. That is summed over the 2 transitions within about 0.03 eV of the lowest. The first transition at that point whose mean Kane energy is 1 eV or more lies 0.11 eV higher.", "Up to 12 eV, the mean ε₂, smoothed by 0.1 eV, has peaks of 5.8 at 7.0 eV, 5.7 at 8.7 eV and 5.1 at 10.3 eV.", "Spin–orbit coupling, which is left out, narrows the least direct gap by 0.16 eV, and may move the onsets by as much."]}, "run_times": {"this_property": ["HSE06 single point with band energies (10 atoms, 4×4×4 k-mesh, bands at 3 k-points): 10 s on 16 vCPUs (AMD EPYC).", "r²SCAN single point with independent-particle optics, 2 runs (10 atoms, 5×5×5 k-mesh): 11 s (1 k-point for the optics, 39 empty bands) and 83 s (53 empty bands, k·p interpolation between the k-points) on 4 vCPUs (Intel Xeon).", "Together these used 8.9 vCPU-minutes."]}}